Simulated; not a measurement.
{"formula": "Cs2CdSn", "space_group": "Cmcm", "property": "band gap", "method": {"name": "HSE06, without phonons or spin–orbit coupling, but for the values that name the coupling", "program": "dft", "known_error": "In our tests on 27 semiconductors to which it gave under 1 eV, HSE06 missed the measured gap by 0.2 eV on average."}, "notes": ["The change that spin–orbit coupling makes to the gap is from HSE06 made self-consistent with it."], "values": {"band_gap_eV": 0.63, "gap_type": "direct", "valence_top_at": "Γ", "conduction_bottom_at": "Γ", "least_direct_gap_eV": 0.63, "band_gap_with_spin_orbit_eV": 0.64, "least_direct_gap_with_spin_orbit_eV": 0.64}, "structure": {"cell": {"a": 12.085, "b": 8.813, "c": 7.034}, "sites": [["Cs", "8g", 0.1674, 0.3516, 0.25], ["Cd", "4a", 0, 0, 0], ["Sn", "4c", 0, 0.757, 0.25]], "relaxed_in": "r²SCAN", "starting_structure": "a calculated one from the Open Quantum Materials Database"}, "ground_state": {"method": "r²SCAN", "program": "dft", "energy_above_hull_meV_per_atom": 0, "band_gap_eV": 0.46, "band_gap_with_spin_orbit_eV": 0.46, "magnetic_order": "none"}, "run_times": {"this_property": ["HSE06 single point with band energies (8 atoms, 36 k-points, bands at 3 k-points): 18 s on 16 vCPUs (AMD EPYC).", "HSE06 single point (8 atoms, 3×3×3 k-mesh): 9 s on 16 vCPUs (AMD EPYC).", "HSE06+SOC single point (8 atoms, 3×3×3 k-mesh): 59 s on 16 vCPUs (AMD EPYC).", "Together these used 23 vCPU-minutes."]}}